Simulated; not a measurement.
{"title": "The residual resistivity of Al3Sc (L12) with Nb on sites of Sc, 5.8 for each 100 of all its sites, which is 23% of its Sc sites", "composition, at.%": {"Sc": 19.2, "Al": 75.0, "Nb": 5.8}, "the perfect crystal": "Al3Sc (L12), Pm-3m (221)", "series": ["The residual resistivity of Al3Sc (L12) with Nb on sites of Sc", "The residual resistivity of Al3Sc (L12) with defects, about 6 for each 100 of all the crystal's sites", "The residual resistivity of aluminides with Nb on sites of the other element, about 6 for each 100 of all the crystal's sites"], "method": "The Kubo–Greenwood formula, summed by our own script on the levels and velocities of plane-wave PAW DFT in VASP 6.6.1, in r²SCAN, PBEsol and LDA, all on structures that PBEsol relaxed at 400 eV on 2×2×2 k-points. Each method has one self-consistent run on each cell, on 8 other inequivalent k-points, at 400 eV, with a Gaussian smearing of 0.1 eV and the PBE PAW datasets Al, Sc_sv and Nb_pv. The runs have no spin, and no moments were tried. A periodic cell conducts perfectly by itself, so each one's conductivity, as a mean over directions, was summed with an added scattering rate η of 0.1 to 0.5 eV (a Lorentzian's half width), and fitted to 1/(ρ + aη) + cη. The result is the cells' mean ρ, and the extrapolation is our own. The atoms are at rest, so it leaves out phonons, as well as grain boundaries, surfaces, spin–orbit coupling and localisation beyond the cell.", "structures found by": "Three supercells of different shapes each had 52 Sc and 156 Al sites. In each, 12 random Sc atoms were replaced by Nb. Each cell was shaken and relaxed on the learned potential PET-MAD, and PBEsol then relaxed its atoms and its cell. The disorder is frozen in, and wasn't annealed. We didn't calculate whether the crystal would hold so much, or would hold it in this form, so a real film may instead have other defects, clusters or a second phase.", "our tests": "We compared about 680 of our results with about 3 defects for each 100 sites, in PBEsol, with the dilute limit by another method and program, which they needn't match exactly. In hosts with ample carriers, about 530 defects with no spin gave a median of 0.99 times that limit, with four fifths between 0.78 and 1.22 times, and all between 0.3 and 2.5. Another 70 weak scatterers, whose limit is under 5 µΩ·cm, gave 0.8 to 2.3 times, and 34 that were run with spin 0.2 to 1.9. In semimetals and other hosts with few carriers, 46 gave 0.1 to 3.3 times. That leaves out the cases that we call unresolved and ten whose guests lay in another place, and no larger amount was compared. The functionals share these errors, so their spread is no bound on them.", "lab check": "This method narrowly passed its lab check on crystals. r²SCAN (or PBEsol, for three with moments) was off by a factor of 1.32 on average, where our limit for passing is 1.35, against the measured residual resistivities of 21 crystals with 2 to 26% of vacancies or solutes. It gave 0.6 to 1.3 times the measured value, but 3.5 times for one nitride whose perfect crystal is unstable. It put in the right order all ten pairs that differ only in amount, and whose measured values differ by over 20%. None had interstitials or exchanged atoms, and none was of NiAl, TiN, Ru, Mo, Rh or Ir.", "results": {"r²SCAN": {"the residual resistivity, in µΩ·cm": 31.4, "the same from each cell alone, µΩ·cm": [29.5, 31.1, 33.5], "the same from η of 0.2 to 0.6 eV, µΩ·cm": 35.3, "the same for the perfect crystal, which should give zero, µΩ·cm": 0.2, "states at the Fermi level, per eV and atom": 0.33, "the perfect crystal's states there": 0.29}, "PBEsol": {"the residual resistivity, in µΩ·cm": 28.6, "the same from each cell alone, µΩ·cm": [27.2, 28.4, 30.2], "the same from η of 0.2 to 0.6 eV, µΩ·cm": 32.5, "the same for the perfect crystal, which should give zero, µΩ·cm": 0.3, "states at the Fermi level, per eV and atom": 0.36, "the perfect crystal's states there": 0.31}, "LDA": {"the residual resistivity, in µΩ·cm": 28.0, "the same from each cell alone, µΩ·cm": [26.7, 27.7, 29.6], "the same from η of 0.2 to 0.6 eV, µΩ·cm": 31.9, "the same for the perfect crystal, which should give zero, µΩ·cm": 0.3, "states at the Fermi level, per eV and atom": 0.36, "the perfect crystal's states there": 0.31}}, "the methods' range, as % of their mean": 12, "the resistivity over the number of defects for each 100 of all the sites, µΩ·cm": {"r²SCAN": 5.4, "PBEsol": 5.0, "LDA": 4.9}, "each element's rough share of the states at the Fermi level within the atoms' spheres, in r²SCAN, %": {"Sc": 44, "Al": 27, "Nb": 29}, "the relaxed cells, in PBEsol": {"density, g/cm³": 3.43, "the perfect crystal's density, g/cm³": 3.09, "swelling over the perfect crystal with as many sites, % by volume (unsure by 0.5 points or more)": -2.2, "the largest principal strain of any cell against the perfect crystal, at equal volumes, % (unsure by up to 2 points)": 0.1, "rms move of the atoms from their sites, Å": 0.02, "shortest and typical distance from an atom of the first element to the nearest of the second, Å": {"Nb–Nb": [4.01, 4.07], "Nb–Sc": [4.0, 4.02], "Nb–Al": [2.81, 2.83], "Sc–Sc": [4.01, 4.03], "Sc–Al": [2.84, 2.85], "Al–Al": [2.8, 2.84]}}, "the first cell": {"vectors, Å": [[-0.002, 8.096, -12.14], [0.002, 12.142, 8.092], [16.173, 0.001, 0.004]], "atoms, Å": [["Al", 0.01, 10.13, -10.12], ["Al", 2.04, 8.1, -10.12], ["Al", 2.05, 2.02, -0.01], ["Al", 0.02, 6.08, -2.02], ["Al", 2.05, 4.05, -2.04], ["Al", 2.04, 6.06, -4.03], ["Al", 0.02, 6.07, 2.03], ["Al", 2.03, 4.06, 2.03], ["Al", 2.04, 6.08, 0.0], ["Al", 0.02, 10.14, -6.08], ["Al", 2.03, 8.11, -6.06], ["Al", 2.02, 10.14, -8.09], ["Al", 0.02, 10.14, -2.0], ["Al", 2.05, 8.11, -2.0], ["Al", 2.05, 10.15, -4.03], ["Al", 0.0, 10.14, 2.01], ["Al", 2.05, 8.09, 2.02], ["Al", 2.04, 10.11, 0.0], ["Al", 0.02, 10.12, 6.06], ["Al", 2.05, 16.17, -6.1], ["Al", 2.05, 10.11, 4.04], ["Al", 0.03, 14.15, -6.1], ["Al", 2.03, 12.16, -6.08], ["Al", 2.03, 14.16, -8.09], ["Al", 0.0, 14.15, -2.01], ["Al", 2.03, 12.13, -2.01], ["Al", 2.04, 14.14, -4.07], ["Al", 16.16, 14.14, 2.02], ["Al", 2.03, 12.13, 2.01], ["Al", 2.02, 14.15, 0.0], ["Al", 0.02, 2.02, -2.03], ["Al", 2.05, 12.14, 6.08], ["Al", 2.05, 14.17, 4.05], ["Al", 0.01, 18.21, -2.03], ["Al", 2.03, 16.18, -2.03], ["Al", 2.04, 18.22, -4.06], ["Al", 0.01, 6.08, -6.07], ["Al", 2.04, 4.04, -6.06], ["Al", 2.03, 6.07, -8.09], ["Al", 4.05, 10.11, -10.13], ["Al", 6.05, 8.11, -10.13], ["Al", 6.06, 2.04, -0.02], ["Al", 4.08, 6.07, -2.03], ["Al", 6.06, 4.06, -2.03], ["Al", 6.07, 6.06, -4.02], ["Al", 4.05, 6.09, 2.02], ["Al", 6.07, 4.06, 2.0], ["Al", 6.07, 6.07, -0.04], ["Al", 4.04, 10.14, -6.05], ["Al", 6.08, 8.08, -6.04], ["Al", 6.06, 10.12, -8.09], ["Al", 4.05, 10.12, -2.02], ["Al", 6.07, 8.07, -2.03], ["Al", 6.06, 10.11, -4.03], ["Al", 4.04, 10.09, 2.01], ["Al", 6.05, 8.08, 2.0], ["Al", 6.04, 10.1, -0.02], ["Al", 4.04, 10.12, 6.06], ["Al", 6.04, 16.19, -6.09], ["Al", 6.04, 10.11, 4.04], ["Al", 4.02, 14.15, -6.09], ["Al", 6.04, 12.14, -6.06], ["Al", 6.05, 6.08, 4.03], ["Al", 4.03, 14.15, -2.03], ["Al", 6.04, 12.12, -2.03], ["Al", 6.04, 14.15, -4.06], ["Al", 4.05, 14.18, 2.03], ["Al", 6.06, 12.14, 2.03], ["Al", 6.06, 14.16, 0.02], ["Al", 4.07, 2.04, -2.02], ["Al", 6.04, 12.17, 6.08], ["Al", 6.05, 14.2, 4.07], ["Al", 4.04, 18.23, -2.03], ["Al", 6.06, 16.19, -2.02], ["Al", 6.04, 18.23, -4.06], ["Al", 4.07, 6.06, -6.05], ["Al", 6.06, 4.06, -6.03], ["Al", 6.06, 6.07, -8.06], ["Al", 8.07, 10.13, -10.14], ["Al", 10.1, 8.1, -10.12], ["Al", 10.09, 2.04, -0.02], ["Al", 8.06, 6.06, -2.03], ["Al", 10.07, 4.06, -2.03], ["Al", 10.07, 6.07, -4.03], ["Al", 8.07, 6.07, 2.0], ["Al", 10.09, 4.05, 2.01], ["Al", 10.09, 6.06, -0.02], ["Al", 8.07, 10.11, -6.05], ["Al", 10.09, 8.09, -6.05], ["Al", 10.09, 10.12, -8.09], ["Al", 8.06, 10.1, -2.03], ["Al", 10.09, 8.08, -2.03], ["Al", 10.1, 10.11, -4.04], ["Al", 8.08, 10.12, 2.03], ["Al", 10.11, 8.11, 2.02], ["Al", 10.11, 10.13, 0.01], ["Al", 8.07, 10.12, 6.06], ["Al", 10.1, 16.2, -6.08], ["Al", 10.11, 10.14, 4.04], ["Al", 8.06, 14.17, -6.07], ["Al", 10.1, 12.13, -6.07], ["Al", 10.1, 6.07, 4.03], ["Al", 8.08, 14.17, -2.02], ["Al", 10.11, 12.14, -2.01], ["Al", 10.1, 14.17, -4.03], ["Al", 8.09, 14.17, 2.05], ["Al", 10.12, 12.15, 2.04], ["Al", 10.1, 14.15, 0.02], ["Al", 8.06, 2.05, -2.02], ["Al", 10.11, 12.16, 6.05], ["Al", 10.09, 14.16, 4.05], ["Al", 8.07, 18.21, -2.02], ["Al", 10.1, 16.18, -2.02], ["Al", 10.1, 18.21, -4.05], ["Al", 8.07, 6.07, -6.03], ["Al", 10.09, 4.04, -6.04], ["Al", 10.1, 6.07, -8.07], ["Al", 12.12, 10.12, -10.12], ["Al", 14.15, 8.1, -10.12], ["Al", 14.16, 2.03, 0.0], ["Al", 12.1, 6.07, -2.02], ["Al", 14.15, 4.04, -2.03], ["Al", 14.15, 6.08, -4.04], ["Al", 12.13, 6.07, 2.02], ["Al", 14.17, 4.05, 2.03], ["Al", 14.16, 6.08, 0.01], ["Al", 12.13, 10.12, -6.06], ["Al", 14.16, 8.11, -6.06], ["Al", 14.16, 10.13, -8.09], ["Al", 12.13, 10.13, -2.0], ["Al", 14.16, 8.12, -2.01], ["Al", 14.16, 10.13, -4.03], ["Al", 12.14, 10.16, 2.03], ["Al", 14.15, 8.13, 2.02], ["Al", 14.16, 10.16, 0.02], ["Al", 12.14, 10.13, 6.06], ["Al", 14.16, 16.19, -6.07], ["Al", 14.15, 10.14, 4.03], ["Al", 12.14, 14.16, -6.07], ["Al", 14.17, 12.14, -6.08], ["Al", 14.17, 14.16, -8.09], ["Al", 12.14, 14.15, -2.0], ["Al", 14.16, 12.15, -1.99], ["Al", 14.16, 14.16, -4.03], ["Al", 12.12, 14.13, 2.04], ["Al", 14.14, 12.14, 2.01], ["Al", 14.15, 14.13, 0.02], ["Al", 12.11, 2.02, -2.04], ["Al", 14.15, 12.14, 6.06], ["Al", 14.14, 14.14, 4.03], ["Al", 12.13, 18.21, -2.02], ["Al", 14.16, 16.17, -2.02], ["Al", 14.16, 18.21, -4.05], ["Al", 12.11, 6.07, -6.06], ["Al", 14.15, 16.16, 2.03], ["Al", 14.15, 6.07, -8.09], ["Sc", 0.02, 12.14, 8.08], ["Sc", 0.01, 4.03, -4.05], ["Sc", 0.02, 4.05, -0.01], ["Sc", 0.01, 8.1, -8.09], ["Sc", 0.02, 8.11, -4.03], ["Sc", 0.01, 8.1, 0.01], ["Sc", 0.01, 8.11, 4.03], ["Sc", 0.01, 12.14, -4.04], ["Sc", 0.03, 12.14, 4.04], ["Sc", 0.02, 16.17, -4.06], ["Sc", 0.01, 16.18, 0.0], ["Sc", 4.05, 4.06, 0.01], ["Sc", 4.05, 8.1, -8.07], ["Sc", 4.04, 8.1, -4.04], ["Sc", 4.06, 12.14, -8.11], ["Sc", 4.05, 12.14, 0.01], ["Sc", 4.05, 12.15, 4.04], ["Sc", 4.03, 16.18, -4.05], ["Sc", 4.05, 16.19, 0.0], ["Sc", 8.08, 12.15, 8.07], ["Sc", 8.07, 8.1, -8.09], ["Sc", 8.08, 8.1, 0.0], ["Sc", 8.07, 8.1, 4.04], ["Sc", 8.06, 12.15, -8.09], ["Sc", 8.08, 12.14, -4.04], ["Sc", 8.07, 12.13, 0.01], ["Sc", 8.06, 12.15, 4.06], ["Sc", 8.07, 16.19, -4.05], ["Sc", 8.08, 16.18, 0.02], ["Sc", 12.12, 0.01, -0.01], ["Sc", 12.12, 4.04, -4.05], ["Sc", 12.13, 4.05, -0.01], ["Sc", 12.12, 8.1, -8.08], ["Sc", 12.13, 8.1, -4.03], ["Sc", 12.12, 8.1, 0.0], ["Sc", 12.14, 8.1, 4.04], ["Sc", 12.12, 12.14, -8.1], ["Sc", 12.13, 12.14, -4.04], ["Sc", 12.14, 16.18, -4.04], ["Sc", 12.12, 16.18, 0.02], ["Nb", 0.01, 12.14, -8.12], ["Nb", 0.03, 12.14, 0.01], ["Nb", 4.04, 8.11, -12.13], ["Nb", 4.02, 4.04, -4.07], ["Nb", 4.04, 8.07, 0.01], ["Nb", 4.05, 8.09, 4.01], ["Nb", 4.05, 12.14, -4.05], ["Nb", 8.07, 4.04, -4.03], ["Nb", 8.1, 4.05, 0.01], ["Nb", 8.1, 8.12, -4.04], ["Nb", 12.09, 12.14, 0.0], ["Nb", 12.12, 12.15, 4.07]]}, "run_times": ["relaxations with the learned potential PET-MAD, and not DFT, 4 runs (208 atoms): 30 to 47 s each on 4 vCPUs (AMD EPYC, Intel Xeon).", "PBEsol relaxation, in VASP, 4 runs (208 atoms): 578 to 2,446 s each on 32 vCPUs (AMD EPYC).", "r²SCAN single point with optical matrix elements, in VASP, 6 runs (208 atoms): 1,150 to 7,240 s each on 32 vCPUs (AMD EPYC).", "PBEsol single point with optical matrix elements, in VASP, 6 runs (208 atoms): 1,026 to 2,285 s each on 32 vCPUs (AMD EPYC, Intel Xeon).", "LDA single point with optical matrix elements, in VASP, 6 runs (208 atoms): 1,323 to 2,865 s each on 32 vCPUs (AMD EPYC, Intel Xeon)."]}